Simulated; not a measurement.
{"material": "LaC₂ on AlGaAs₂(110)", "family": "metallic compounds on III–V and II–VI semiconductors", "design": {"semiconductor": "AlGaAs2", "face": "(110)", "contact": "LaC2"}, "name": "LaC₂ on AlGaAs₂(110)", "semiconductor": "AlGaAs2", "semiconductor_face": "(110)", "contact": "LaC2", "contact_structure": "relaxed from COD 4124622", "contact_space_group": "I4/mmm", "spin": "none, so any magnetic order is left out", "terminating_element": null, "segregated_element": null, "method": "Periodic cells of alternating semiconductor and contact, each with two interfaces and its own orientation of the contact, which takes the strain. The learned potential PET-MAD chose each cell's endings and arrangement. Our DFT code then relaxed all but the semiconductor's middle in r²SCAN (PAW, 480 eV). A barrier joins r²SCAN's Fermi level to the bulk's HSE06 band edges through the electrostatic potential in that middle, with spin–orbit coupling in the valence edge. It and the interface energy are means of the cell's two interfaces. The interface energy is against the bulk semiconductor and the strained contact, whose strain energy is the learned potential's, at the chemical potentials given, which are in the middle of any range that is left free, and against the pure element for any added atoms. That with no reservoir has each cell at the potentials that favour it least, of those that the two crystals allow with the difference between the two mixed elements held as given. A relaxation has settled once its forces are under 0.12 eV/Å and the next step promises under 0.03 eV, or once they are under 0.35 eV/Å and two steps have gained under 0.03 eV.", "check_against_measurements": {"summary": "This method failed its comparison with measurements on such contacts. Against 47 published barriers of cleanly laid contacts on III–V crystals, nearly all pure metals and two on an antimony-covered face, it was 0.30 eV off (root mean square), and 0.19 eV too low on average. The difference between two contacts on one crystal was 0.22 eV off, which is worse than the 0.17 eV of predicting none, though the difference between two semiconductors under one metal did beat that. These compounds, the ordered alloys and interface energies are unchecked. So these values are this method's, and aren't known to be a real contact's.", "properties": {}}, "notes": ["arsenic's chemical potential is against its layers as r²SCAN relaxed them, which lie much further apart than in grey arsenic", "every interface is clean and at 0 K; the search lets the outer 3 to 4 Å of each crystal mix, which for a reactive metal can take up most or all of the contact, as that may be only 11 Å thick", "the search is short and can miss the lowest arrangement, and the barriers have no image lowering or band bending", "the k-mesh is shifted to leave out the zone's centre, so states at a band's very edge aren't sampled; a negative barrier means that the Fermi level lies in the band, and its size is rough", "VASP supplied the band edges' small steps from the k-mesh to the true extrema, and the spin–orbit shift", "the two mixed elements' chemical potentials differ as the energies of formation of AlAs and GaAs do, or as nearly as the contact allows", "AlGaAs₂ is an ordered crystal, which stands for the alloy with equal parts", "a parent compound's calculated gap is 0.2 to 0.4 eV too narrow, so this crystal's is probably narrower than the real alloy's"], "caution": "Some of these results are doubtful; see the notes after them.", "electron_barrier_eV": 0.57, "hole_barrier_eV": 1.17, "hse06_band_gap_eV": 1.74, "interface_energy_J_per_m2": -0.83, "interface_energy_with_no_reservoir_J_per_m2": -0.12, "values_are": "means over the cells", "cells_without_a_result": 0, "barrier_standard_error_eV": 0.14, "barrier_standard_error_is": "from the 0.14 eV by which such a contact's cells usually scatter", "chemical_potentials_against_the_elements_eV": {"Al": -0.79, "Ga": -0.45, "As": -0.45, "La": -0.6, "C": -0.3}, "cells": [{"contact_face": "(101)", "contact_strains_percent": [4.7, -4.4], "area_angstrom2": 45.5, "formula": "C24Al14As30Ga15La18", "electron_barrier_eV": 0.57, "hole_barrier_eV": 1.17, "interface_energy_J_per_m2": -0.83, "rough_electron_barriers_at_the_semiconductors_upper_and_lower_faces_from_the_field_in_its_middle_eV": [0.46, 0.68], "k_mesh": [4, 4, 1], "largest_force_eV_per_angstrom": 0.069, "relaxation_settled": true, "thickest_mixed_layer_angstrom": 2.2, "contact_atoms": 42, "contact_atoms_over_3.6_angstrom_from_the_semiconductors": 32, "structure_from_the_learned_potential": {"lattice_angstrom": [[4.015, 5.667, 0.0], [-4.015, 5.667, 0.0], [-0.381, 3.268, 47.512]], "species": ["C", "C", "C", "C", "C", "C", "La", "La", "La", "As", "As", "Ga", "Ga", "La", "La", "Al", "Al", "As", "As", "As", "As", "Ga", "Ga", "Al", "Al", "As", "As", "Ga", "As", "Ga", "As", "Al", "Al", "As", "As", "Ga", "As", "Ga", "As", "Al", "Al", "As", "As", "Ga", "As", "Ga", "As", "Al", "Al", "As", "As", "Ga", "As", "Ga", "As", "As", "As", "Al", "Al", "Ga", "Ga", "As", "As", "As", "As", "Al", "La", "Al", "Ga", "As", "As", "La", "La", "La", "C", "C", "C", "C", "C", "C", "La", "La", "La", "C", "C", "C", "C", "C", "C", "La", "La", "La", "C", "C", "C", "C", "C", "C", "La", "La", "La"], "cartesian_positions_angstrom": [[0.417, 8.832, -19.588], [0.399, 5.064, -19.534], [0.358, 1.303, -19.529], [1.541, 8.852, -18.928], [1.527, 5.003, -18.91], [-2.54, 6.992, -18.882], [-0.207, 6.983, -17.671], [-0.147, 10.672, -17.63], [-0.278, 3.22, -17.602], [2.301, 6.785, -15.951], [-1.735, 5.267, -15.58], [-1.333, 8.539, -14.94], [1.273, 8.774, -14.78], [0.293, 1.373, -13.86], [0.517, 5.94, -13.733], [-1.609, 8.586, -12.184], [1.818, 8.646, -12.139], [0.026, 10.328, -12.061], [0.071, 3.824, -11.815], [-1.869, 7.076, -10.134], [1.879, 7.081, -10.13], [0.001, 11.512, -9.966], [0.006, 5.493, -9.938], [-1.946, 8.477, -8.061], [1.948, 8.485, -8.056], [-0.0, 9.976, -8.044], [0.005, 4.136, -7.953], [4.015, 5.667, -6.022], [-2.007, 7.089, -6.022], [0.0, 5.667, -6.022], [2.007, 7.089, -6.022], [2.007, 2.833, -4.015], [2.007, 8.5, -4.015], [0.0, 9.911, -4.015], [0.0, 4.245, -4.015], [4.015, 5.667, -2.007], [-2.007, 7.089, -2.007], [0.0, 5.667, -2.007], [2.007, 7.089, -2.007], [-2.007, 8.5, 0.0], [2.007, 8.5, 0.0], [0.0, 9.911, 0.0], [0.0, 4.245, 0.0], [4.015, 5.667, 2.007], [-2.007, 7.089, 2.007], [0.0, 5.667, 2.007], [2.007, 7.089, 2.007], [-2.007, 8.5, 4.015], [2.007, 8.5, 4.015], [0.0, 9.911, 4.015], [0.0, 4.245, 4.015], [4.015, 5.667, 6.022], [-2.007, 7.089, 6.022], [0.0, 5.667, 6.022], [2.007, 7.089, 6.022], [0.039, 4.19, 7.995], [-0.024, 9.894, 8.019], [2.001, 8.525, 8.04], [-1.983, 8.428, 8.05], [-0.04, 11.397, 9.915], [-0.017, 5.601, 9.945], [-2.006, 7.097, 10.104], [1.94, 7.194, 10.146], [0.162, 4.257, 12.089], [-0.141, 10.74, 12.345], [-0.776, 1.883, 12.338], [-0.321, 7.686, 12.559], [-1.929, 4.663, 13.36], [1.818, 4.76, 13.961], [2.082, 8.091, 14.484], [-1.85, 6.592, 14.802], [0.7, 10.207, 16.538], [0.609, 2.691, 16.576], [0.614, 6.432, 16.632], [2.967, 6.415, 17.792], [-1.099, 8.391, 17.819], [-1.109, 4.53, 17.828], [0.071, 0.762, 18.448], [0.028, 8.352, 18.461], [0.012, 4.544, 18.498], [-1.665, 6.444, 19.806], [2.33, 4.56, 19.807], [-1.669, 2.66, 19.806], [0.618, 6.451, 21.238], [0.613, 10.223, 21.224], [0.614, 2.664, 21.234], [1.75, 6.441, 21.839], [-2.27, 4.55, 21.825], [-2.269, 8.332, 21.834], [0.029, 0.773, 23.21], [0.022, 4.554, 23.209], [0.026, 8.33, 23.209], [-1.696, 6.448, 24.603], [2.312, 4.556, 24.589], [-1.697, 2.665, 24.593], [-0.566, 6.444, 25.209], [-0.57, 10.21, 25.19], [-0.566, 2.666, 25.198], [1.74, 6.435, 26.601], [-2.297, 4.551, 26.605], [-2.296, 8.334, 26.604]]}, "structure_relaxed_in_r2scan": {"lattice_angstrom": [[4.015, 5.667, 0.0], [-4.015, 5.667, 0.0], [-0.363, 3.274, 47.507]], "species": ["C", "C", "C", "C", "C", "C", "La", "La", "La", "As", "As", "Ga", "Ga", "La", "La", "Al", "Al", "As", "As", "As", "As", "Ga", "Ga", "Al", "Al", "As", "As", "Ga", "As", "Ga", "As", "Al", "Al", "As", "As", "Ga", "As", "Ga", "As", "Al", "Al", "As", "As", "Ga", "As", "Ga", "As", "Al", "Al", "As", "As", "Ga", "As", "Ga", "As", "As", "As", "Al", "Al", "Ga", "Ga", "As", "As", "As", "As", "Al", "La", "Al", "Ga", "As", "As", "La", "La", "La", "C", "C", "C", "C", "C", "C", "La", "La", "La", "C", "C", "C", "C", "C", "C", "La", "La", "La", "C", "C", "C", "C", "C", "C", "La", "La", "La"], "cartesian_positions_angstrom": [[0.39, 8.808, -19.616], [0.372, 5.094, -19.572], [0.33, 1.284, -19.601], [1.528, 8.846, -18.972], [1.509, 5.021, -18.948], [-2.559, 6.968, -18.951], [-0.294, 6.983, -17.732], [-0.187, 10.683, -17.737], [-0.31, 3.218, -17.682], [2.266, 6.775, -15.986], [-1.782, 5.195, -15.642], [-1.369, 8.653, -14.885], [1.273, 8.76, -14.815], [0.298, 1.276, -13.934], [0.432, 5.958, -13.858], [-1.699, 8.613, -12.147], [1.885, 8.627, -12.127], [0.058, 10.249, -12.027], [0.076, 3.91, -11.816], [-1.875, 7.092, -10.107], [1.937, 7.099, -10.098], [0.023, 11.477, -9.969], [0.029, 5.55, -9.932], [-1.943, 8.486, -8.059], [1.974, 8.492, -8.052], [0.014, 9.968, -8.028], [0.017, 4.167, -7.961], [4.015, 5.667, -6.022], [-2.007, 7.089, -6.022], [0.0, 5.667, -6.022], [2.007, 7.089, -6.022], [2.007, 2.833, -4.015], [2.007, 8.5, -4.015], [0.0, 9.911, -4.015], [0.0, 4.245, -4.015], [4.015, 5.667, -2.007], [-2.007, 7.089, -2.007], [0.0, 5.667, -2.007], [2.007, 7.089, -2.007], [-2.007, 8.5, 0.0], [2.007, 8.5, 0.0], [0.0, 9.911, 0.0], [0.0, 4.245, 0.0], [4.015, 5.667, 2.007], [-2.007, 7.089, 2.007], [0.0, 5.667, 2.007], [2.007, 7.089, 2.007], [-2.007, 8.5, 4.015], [2.007, 8.5, 4.015], [0.0, 9.911, 4.015], [0.0, 4.245, 4.015], [4.015, 5.667, 6.022], [-2.007, 7.089, 6.022], [0.0, 5.667, 6.022], [2.007, 7.089, 6.022], [0.045, 4.198, 7.987], [-0.011, 9.886, 8.005], [2.014, 8.511, 8.062], [-1.977, 8.426, 8.059], [-0.023, 11.359, 9.94], [-0.003, 5.609, 9.941], [-2.002, 7.094, 10.089], [1.982, 7.19, 10.15], [0.096, 4.32, 12.069], [-0.181, 10.775, 12.349], [-0.722, 1.942, 12.369], [-0.318, 7.726, 12.572], [-1.968, 4.69, 13.386], [1.781, 4.774, 13.994], [2.09, 8.089, 14.453], [-1.846, 6.634, 14.757], [0.725, 10.22, 16.55], [0.618, 2.673, 16.594], [0.638, 6.447, 16.647], [2.946, 6.432, 17.806], [-1.116, 8.373, 17.831], [-1.123, 4.531, 17.84], [0.06, 0.772, 18.461], [0.021, 8.349, 18.463], [0.017, 4.555, 18.481], [-1.689, 6.44, 19.791], [2.325, 4.568, 19.783], [-1.695, 2.658, 19.79], [0.608, 6.444, 21.21], [0.599, 10.216, 21.199], [0.601, 2.673, 21.205], [1.73, 6.446, 21.835], [-2.291, 4.55, 21.82], [-2.288, 8.337, 21.822], [0.027, 0.773, 23.185], [0.01, 4.564, 23.192], [0.019, 8.332, 23.19], [-1.686, 6.445, 24.56], [2.314, 4.555, 24.542], [-1.687, 2.666, 24.558], [-0.563, 6.46, 25.189], [-0.574, 10.217, 25.163], [-0.563, 2.66, 25.177], [1.733, 6.433, 26.581], [-2.303, 4.558, 26.579], [-2.277, 8.341, 26.574]]}}], "notes_on_the_results": {"notes": ["in its cell the two crystals have mixed, so the interface isn't abrupt: the barrier there is that of the mixed layer found, and not of the contact's own crystal and face, and the interface energy includes the heat of that reaction, as far as this thin cell and short search let it go", "the search could add or remove atoms at the chemical potentials given, as if from a reservoir, and the interface energy includes what that gained; had the two crystals been their only source, with pure elements left over or the alloy's proportions shifted, the same cells would give −0.12 J/m², or less if those elements reacted in turn"]}, "run_times": ["structure search with the learned potential PET-MAD, 5 runs (89 to 177 atoms): 461 to 769 s each on 16 vCPUs (AMD EPYC, Intel Xeon).", "r²SCAN relaxation in our DFT code (101 atoms): 131 s on 16 vCPUs (AMD EPYC).", "r²SCAN single point in our DFT code (101 atoms): 723 s on 16 vCPUs (Intel Xeon)."]}